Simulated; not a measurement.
{"title": "Ge₂H₆(g) → GeH₃* + GeH₃*, at two neighbouring rebonded atoms at a step's foot (bare Si and bare Si) on otherwise H-covered Si(001)-2×1 with rebonded SB steps", "sort": "dissociative adsorption", "process": "epitaxy on Si from the vapour, or its doping, pretreatment or contamination", "equation": "Ge₂H₆(g) → GeH₃* + GeH₃*", "surface": "H-covered Si(001)-2×1 with rebonded SB steps: a strip of the top layer, three dimers long, that repeats every eight surface spacings. The steps cross its dimer rows, and the lower terrace's first atoms are bonded to their edges. Each dangling bond bears H, except at the reacting site. The site is two neighbouring rebonded atoms at a step's foot (Si and Si), which are bare. What it costs to uncover a site isn't counted. In the equation, * marks a group on the surface.", "molecules": ["digermane"], "series": [{"series": "dissociative adsorption, as the face changes (reaction: Ge₂H₆(g) → GeH₃* + GeH₃*; crystal: Si; cover of the other sites: H)", "what_changes": "the face", "here": "(001)-2×1 with rebonded SB steps, at two neighbouring rebonded atoms at a step's foot (bare Si and bare Si)"}, {"series": "dissociative adsorption, as the reaction changes (crystal: Si; face: (001)-2×1 with rebonded SB steps; cover of the other sites: H; at two neighbouring rebonded atoms at a step's foot (bare Si and bare Si))", "what_changes": "the reaction", "here": "Ge₂H₆(g) → GeH₃* + GeH₃*"}, {"series": "dissociative adsorption, as the site changes (reaction: Ge₂H₆(g) → GeH₃* + GeH₃*; crystal: Si; face: (001)-2×1 with rebonded SB steps; cover of the other sites: H)", "what_changes": "the site", "here": "at two neighbouring rebonded atoms at a step's foot (bare Si and bare Si)"}, {"series": "dissociative adsorption, as the site's atoms change (reaction: Ge₂H₆(g) → GeH₃* + GeH₃*; crystal: Si; face: (001)-2×1 with rebonded SB steps; cover of the other sites: H; site: two neighbouring rebonded atoms at a step's foot)", "what_changes": "the site's atoms", "here": "at two neighbouring rebonded atoms at a step's foot (bare Si and bare Si)"}], "method": {"slab": "The slab has 7 atomic layers, and was built at the bulk's r²SCAN+rVV10 lattice constants. Its lowest two layers are held, as is the underside's ending of H. The top's reconstruction and cover were chosen, and weren't tested against others. For this record DFT relaxed all but the 128 held atoms of the slab's 294 (Si₂₀₄H₉₀), in a periodic cell of 15.37 by 30.75 Å at 90° (4.73 nm²) that is 25 Å high.", "dft": "Plane-wave PAW DFT in our DFT code, with a cutoff of 510 eV (around which the plane waves fade out), the single k-point (0.25, 0.25), Gaussian smearing of 0.02 eV and a dipole correction. Each gas is one molecule in a box, at the same cutoff. Structures were converged on r²SCAN+rVV10's own forces, to 0.03 eV/Å unless a doubt says otherwise, by our optimiser, in which a learned potential only chooses the next point. Each energy is then a single point with a search for lower electronic states, magnetic ones included. The values in HSE06-D3(BJ), rev-vdW-DF2 and RPBE are such single points on r²SCAN+rVV10's structures, and not those methods' own minima or saddles. RPBE has no dispersion term, so can put a state that dispersion binds, as it does a large adsorbed molecule, far too high.", "search": "Paths were searched with the potential PET-MAD (PET-MAD-S 1.6, learned from r²SCAN without spin), with D3(BJ) added. From 2 choices of reacting atoms it relaxed 112 poses with the bonds half made, tried to climb from 17 of them to saddles, and drove the bonds from 10 other starts, and found 7 paths, repeats included. 2 of the lowest paths were then tried in DFT. The record gives one that runs downhill from the gas if there is one, and otherwise the lowest, preferring those without side reactions. Each saddle has a negative curvature in DFT, and was followed down on both sides. A lower path, or another reaction altogether, may exist. Any barrier between the gas and the path's start wasn't searched for in DFT.", "zero_point_terms": "They are harmonic, from the vibrations of 15 atoms at and around the reacting bonds, with all the others held. Each is for r²SCAN+rVV10's own states, and needn't suit a method whose value is between others."}, "known_errors": ["This sort of step missed our check against measurements. Against 3 measured activation energies of hydrides' and HCl's sticking on Si(001) and Ge(001), with zero-point terms added and the lowest of our mechanisms for each, r²SCAN+rVV10 was off by 0.33 eV on average (98% of their mean size), and too low in each. On the same structures the error was 0.26 eV (77%) in HSE06-D3(BJ), 0.21 eV (62%) in rev-vdW-DF2, 0.19 eV (57%) in RPBE. An apparent activation energy of sticking is only a rough measure of the saddle's energy from the gas.", "In 94 random steps of this kind, a second search with two to four times the tries found a path more than 0.1 eV lower, or one with no barrier, in 6, where barriers averaged 1.0 eV. Six slower ones hadn't ended, and neither search can find a mechanism that wasn't among its routes.", "On our structures, mostly of non-metals, VASP's single points repeated 133 of r²SCAN+rVV10's barriers to 0.008 eV on average (1% of their mean size), and 159 reaction energies to 0.012 eV (1%). A finer k-mesh moved such values by under 0.01 eV on average (under 1%), and by 0.17 eV at most.", "Energies are electronic ones, extrapolated to no smearing, with no zero-point, thermal or entropy terms and no spin–orbit coupling. They hold for this slab and coverage, and the slab's size wasn't varied for this case."], "doubts": ["Some of these results are doubtful; see the notes after them."], "reacting_bonds": {"site_and_mechanism": "GeH₃ goes to a surface Si atom and GeH₃ to the other", "bonds_to_form": ["Ge295–Si23", "Ge296–Si24"], "bonds_to_break": ["Ge295–Ge296"]}, "outcome": "One saddle was found on the path.", "values": [{"quantity": "barrier", "definition": "The energy of the saddle less that of the path's start.", "eV": {"r²SCAN+rVV10": 0.41, "HSE06-D3(BJ)": 0.39, "rev-vdW-DF2": 0.4, "RPBE": 0.53}, "agreement": "The slab's 3 methods with dispersion span 0.02 eV, or 5% of r²SCAN+rVV10's value.", "zero_point_term_to_add_eV": {"r²SCAN+rVV10": -0.04}}, {"quantity": "saddle's energy from the gas", "definition": "The energy of the saddle less that of the reactants apart. It's negative where the saddle lies below the gas's level.", "eV": {"r²SCAN+rVV10": -0.01, "HSE06-D3(BJ)": -0.24, "rev-vdW-DF2": -0.24, "RPBE": 0.61}, "agreement": "The slab's 3 methods with dispersion agree on the sign, and span 0.23 eV.", "zero_point_term_to_add_eV": {"r²SCAN+rVV10": -0.05}}, {"quantity": "reverse barrier, with further reactions", "definition": "The energy of the saddle less that of the path's end. It isn't that of the equation as written, since other bonds have changed too (in the path's end, Si24–H299 formed, and Ge296–H299 parted).", "eV": {"r²SCAN+rVV10": 1.36, "HSE06-D3(BJ)": 1.38, "rev-vdW-DF2": 1.29, "RPBE": 1.38}, "agreement": "The slab's 3 methods with dispersion span 0.09 eV, or 7% of r²SCAN+rVV10's value.", "zero_point_term_to_add_eV": {"r²SCAN+rVV10": -0.03}}, {"quantity": "largest rise", "definition": "Each method's own largest rise from one state to a later one, between the reactants and the products, among the states that it calculated. In r²SCAN+rVV10 it's from the path's start to the saddle.", "eV": {"r²SCAN+rVV10": 0.41, "HSE06-D3(BJ)": 0.39, "rev-vdW-DF2": 0.4, "RPBE": 0.61}, "agreement": "The slab's 3 methods with dispersion span 0.02 eV, or 5% of r²SCAN+rVV10's value.", "zero_point_term_to_add_eV": {"r²SCAN+rVV10": -0.04}}, {"quantity": "adsorption energy", "definition": "The energy of the path's start less that of the reactants apart. It's negative where the gas binds, before it reacts. Only places near the reacting sites were searched.", "eV": {"r²SCAN+rVV10": -0.42, "HSE06-D3(BJ)": -0.63, "rev-vdW-DF2": -0.64, "RPBE": 0.07}, "agreement": "The slab's 3 methods with dispersion agree on the sign, and span 0.22 eV, or 52% of r²SCAN+rVV10's value. RPBE, without dispersion, has the opposite sign to r²SCAN+rVV10.", "zero_point_term_to_add_eV": {"r²SCAN+rVV10": -0.01}}, {"quantity": "reaction energy, with further reactions", "definition": "The energy of the path's end less that of the reactants apart. It's negative where the step releases energy. The product is the minimum in which this path ends, and may not be the lowest. It isn't that of the equation as written, since other bonds have changed too (in the path's end, Si24–H299 formed, and Ge296–H299 parted).", "eV": {"r²SCAN+rVV10": -1.36, "HSE06-D3(BJ)": -1.62, "rev-vdW-DF2": -1.53, "RPBE": -0.77}, "agreement": "The slab's 3 methods with dispersion agree on the sign, and span 0.26 eV, or 19% of r²SCAN+rVV10's value. RPBE, without dispersion, has the same sign as r²SCAN+rVV10.", "zero_point_term_to_add_eV": {"r²SCAN+rVV10": -0.02}}, {"quantity": "reaction energy to the lowest product found", "definition": "The same equation's energy, to the lowest product of a separate search over sites and conformers, which a learned potential proposed and DFT relaxed. No path to that product was calculated. This case's series take this value. Its route or site, before it relaxed: GeH₃ goes to a surface Si atom and GeH₃ to the other. In it Si23 is bonded to Ge296, Si55, Si54 and Si27; Si24 is bonded to Ge295, Si55, Si56 and Si28; Ge295 is bonded to H301, H300, H302 and Si24; Ge296 is bonded to H299, H297, H298 and Si23.", "eV": {"r²SCAN+rVV10": -2.73, "HSE06-D3(BJ)": -2.97, "rev-vdW-DF2": -2.72, "RPBE": -2.09}, "agreement": "The slab's 3 methods with dispersion agree on the sign, and span 0.25 eV, or 9% of r²SCAN+rVV10's value. RPBE, without dispersion, has the same sign as r²SCAN+rVV10."}], "rate_constants": {"about": "log₁₀ of rates in s⁻¹ over one saddle at one site, by harmonic transition-state theory. Each takes its method's energies, and r²SCAN+rVV10's quantum vibrations of the atoms that the zero-point terms cover, with those under 50 cm⁻¹ raised to that. The spread is that of the methods with dispersion. It isn't the whole error, since tunnelling, other paths, anharmonic motion and the other atoms' entropy are left out. None is given where a barrier is too low for the theory, or from a molecule that the method binds by under 3kT. They haven't been checked against measurements, and aren't rates of growth or etching.", "tables": [{"of": "From the gas over the saddle. It's for a free site and an ideal gas at 1 Torr, and holds while adsorbed molecules mostly desorb again. None is given where they would mostly fill the site.", "rates": [{"celsius": 400, "log10_per_second": {"r²SCAN+rVV10": 1.3, "HSE06-D3(BJ)": 3.1, "rev-vdW-DF2": 3.1, "RPBE": -3.3}, "spread_in_decades": 1.8}, {"celsius": 600, "log10_per_second": {"r²SCAN+rVV10": 1.4, "HSE06-D3(BJ)": 2.8, "rev-vdW-DF2": 2.8, "RPBE": -2.1}, "spread_in_decades": 1.4}, {"celsius": 800, "log10_per_second": {"r²SCAN+rVV10": 1.5, "HSE06-D3(BJ)": 2.6, "rev-vdW-DF2": 2.6, "RPBE": -1.3}, "spread_in_decades": 1.1}, {"celsius": 1000, "log10_per_second": {"r²SCAN+rVV10": 1.6, "HSE06-D3(BJ)": 2.6, "rev-vdW-DF2": 2.6, "RPBE": -0.8}, "spread_in_decades": 1.0}]}, {"of": "From the path's start over the saddle. The molecule can desorb instead, so this doesn't rank gases by how readily they react.", "rates": [{"celsius": 400, "log10_per_second": {"r²SCAN+rVV10": 9.4, "HSE06-D3(BJ)": 9.6, "rev-vdW-DF2": 9.5, "RPBE": null}, "spread_in_decades": 0.2}, {"celsius": 600, "log10_per_second": {"r²SCAN+rVV10": 10.1, "HSE06-D3(BJ)": 10.2, "rev-vdW-DF2": 10.2, "RPBE": null}, "spread_in_decades": 0.1}, {"celsius": 800, "log10_per_second": {"r²SCAN+rVV10": 10.5, "HSE06-D3(BJ)": 10.6, "rev-vdW-DF2": 10.5, "RPBE": null}, "spread_in_decades": 0.1}, {"celsius": 1000, "log10_per_second": {"r²SCAN+rVV10": 10.8, "HSE06-D3(BJ)": 10.9, "rev-vdW-DF2": 10.8, "RPBE": null}, "spread_in_decades": 0.1}]}]}, "notes": ["HSE06-D3(BJ)'s values are less sure, since the program warned of the saddle (dispersion reference change)."], "states": {"about": "All of these are r²SCAN+rVV10's, unless a key names another method. An atom's number is its place in the cell, and a bonded neighbour is any atom within about 1.3 times the sum of the covalent radii, which at a saddle can be a mere contact. Energies count from the surface before the step, with any arriving gas far away. An imaginary wavenumber is from DFT's curvature along a direction that the optimiser's model gave, so its size is a lower limit. Stiff vibrations are the harmonic ones above 1300 cm⁻¹, of the atoms around the reacting bonds alone. Bader's charges are left out where their basins were doubtful, and on a slab with covalent bonds between like atoms, where their signs can mislead. Löwdin's are on another scale, and are too positive by the electrons that their orbitals miss, as their mean shows. Atoms' moments are Hirshfeld's. A slab's gap and edges are those of the whole thin slab at its k-points, surface states and underside included, so they aren't the material's own. Those points omit Γ, so they can overstate even the slab's gap, and serve only to compare states. Where a molecule has no bound empty level, its LUMO is a state of its box. The dipole is the whole cell's, and is positive where its positive end is on top.", "in_order": [{"state": "the surface before the step", "is": "a minimum", "bonded_neighbours_Å": {"Si23": "Si55 2.37, Si54 2.38, Si27 2.50", "Si24": "Si55 2.37, Si56 2.38, Si28 2.50"}, "loewdin_charges_e": {"Si23": 0.04, "Si24": 0.04, "mean of all atoms": 0.04}, "moments_muB": {"cell": 0.0, "Si24": -0.59, "Si23": 0.59}, "gap_eV": {"r²SCAN+rVV10": 1.2, "HSE06-D3(BJ)": 1.56}, "band_edges_from_the_vacuum_eV": {"r²SCAN+rVV10": {"highest_filled": -5.09, "lowest_empty": -3.89}, "HSE06-D3(BJ)": {"highest_filled": -5.27, "lowest_empty": -3.71}}, "dipole_e_Å": 0.45}, {"state": "the arriving gas", "is": "a molecule of Ge₂H₆", "lengths_Å": {"Ge295–Ge296": 2.4}, "stiff_vibrations_per_cm": [2136, 2141, 2145, 2146, 2155, 2156], "bonded_neighbours_Å": {"Ge295": "H302 1.52, H301 1.52, H300 1.52, Ge296 2.40", "Ge296": "H298 1.52, H299 1.52, H297 1.52, Ge295 2.40"}, "loewdin_charges_e": {"Ge295": 0.28, "Ge296": 0.28, "mean of all atoms": 0.04}, "homo_lumo_gap_eV": {"r²SCAN+rVV10": 6.99, "HSE06-D3(BJ)": 7.16}}, {"state": "the path's start", "is": "a minimum", "energy_eV": -0.42, "lengths_Å": {"Ge295–Si23": 3.78, "Ge296–Si24": 3.27, "Ge295–Ge296": 2.4}, "stiff_vibrations_per_cm": [1722, 2116, 2121, 2149, 2167, 2185], "bonded_neighbours_Å": {"Si23": "Si55 2.41, Si54 2.44, Si27 2.57", "Si24": "H299 1.71, Si55 2.36, Si56 2.39, Si28 2.49", "Ge295": "H301 1.52, H302 1.52, H300 1.53, Ge296 2.40", "Ge296": "H297 1.52, H298 1.53, H299 1.65, Ge295 2.40"}, "loewdin_charges_e": {"Si23": -0.22, "Si24": 0.24, "Ge295": 0.3, "Ge296": 0.4, "mean of all atoms": 0.04}, "gap_eV": {"r²SCAN+rVV10": 0.91, "HSE06-D3(BJ)": 1.29}, "dipole_e_Å": 0.85, "other_bonds_since_the_reactants": "Si24–H299 formed"}, {"state": "the saddle", "is": "a saddle", "energy_eV": -0.01, "lengths_Å": {"Ge295–Si23": 2.74, "Ge296–Si24": 3.09, "Ge295–Ge296": 2.53}, "angles_deg": {"Ge296–Ge295–Si23": 84, "Ge295–Ge296–Si24": 99}, "imaginary_wavenumber_per_cm": 159, "stiff_vibrations_per_cm": [1678, 1807, 1946, 1987, 2071, 2112], "bonded_neighbours_Å": {"Si23": "Si55 2.41, Si54 2.43, Si27 2.55, Ge295 2.74", "Si24": "H299 1.64, Si55 2.38, Si56 2.40, Si28 2.49", "Ge295": "H301 1.53, H300 1.56, H302 1.57, Ge296 2.53, Si23 2.74", "Ge296": "H297 1.54, H298 1.55, H299 1.72, Ge295 2.53"}, "loewdin_charges_e": {"Si23": -0.09, "Si24": 0.23, "Ge295": 0.27, "Ge296": 0.36, "mean of all atoms": 0.04}, "gap_eV": {"r²SCAN+rVV10": 0.91, "HSE06-D3(BJ)": 1.3}, "dipole_e_Å": 0.64, "other_bonds_since_the_reactants": "Si24–H299 formed"}, {"state": "the path's end", "is": "a minimum", "energy_eV": -1.36, "lengths_Å": {"Ge295–Si23": 2.38, "Ge296–Si24": 2.76, "Ge295–Ge296": 3.69}, "stiff_vibrations_per_cm": [1719, 1892, 1914, 2095, 2125, 2139], "bonded_neighbours_Å": {"Si23": "Ge295 2.38, Si55 2.39, Si54 2.40, Si27 2.51", "Si24": "H299 1.57, Si55 2.39, Si56 2.41, Si28 2.47, Ge296 2.76", "Ge295": "H301 1.52, H300 1.53, H302 1.53, Si23 2.38", "Ge296": "H297 1.58, H298 1.58, H299 1.86, Si24 2.76"}, "loewdin_charges_e": {"Si23": 0.07, "Si24": 0.22, "Ge295": 0.24, "Ge296": 0.02, "mean of all atoms": 0.04}, "gap_eV": {"r²SCAN+rVV10": 1.42, "HSE06-D3(BJ)": 1.85}, "dipole_e_Å": 0.32, "other_bonds_since_the_reactants": "Si24–H299 formed, and Ge296–H299 parted"}]}, "structures": {"about": "Positions in Å of the reacting groups and the atoms that hold them, with the vacuum along +z. The slab is periodic in its plane, so two bonded atoms may be printed a cell apart. The minima and saddles are r²SCAN+rVV10's.", "the path's start": "Si23 7.72 10.54 14.04; Si24 11.45 10.70 13.46; Si27 7.75 13.07 13.59; Si28 11.46 13.19 13.53; Si54 5.85 9.90 12.61; Si55 9.46 9.85 12.52; Si56 13.48 9.85 12.55; Ge295 9.33 7.96 16.29; Ge296 10.65 9.95 16.54; H297 9.97 11.29 16.77; H298 11.93 9.86 17.36; H299 11.38 10.14 15.08; H300 9.97 6.85 17.12; H301 7.91 8.26 16.74; H302 9.39 7.59 14.82", "the saddle": "Si23 7.73 10.58 13.92; Si24 11.46 10.69 13.53; Si27 7.76 13.11 13.59; Si28 11.46 13.19 13.54; Si54 5.82 9.86 12.60; Si55 9.50 9.87 12.46; Si56 13.48 9.85 12.56; Ge295 8.40 8.51 15.59; Ge296 10.27 10.06 16.31; H297 10.00 11.57 16.33; H298 11.42 9.77 17.31; H299 11.44 10.08 15.05; H300 9.25 7.27 16.02; H301 7.35 8.68 16.68; H302 7.83 7.90 14.26", "the path's end": "Si23 7.69 10.61 13.77; Si24 11.49 10.70 13.67; Si27 7.75 13.12 13.59; Si28 11.49 13.17 13.53; Si54 5.77 9.88 12.54; Si55 9.58 9.84 12.54; Si56 13.46 9.88 12.56; Ge295 7.54 9.55 15.90; Ge296 10.79 11.26 16.28; H297 12.21 11.91 16.52; H298 11.06 9.96 17.13; H299 11.70 10.13 15.12; H300 8.79 8.72 16.19; H301 7.32 10.54 17.04; H302 6.35 8.59 15.85"}, "notes_on_the_results": {"doubts": ["At the path's end one of a fragment's own H atoms bridges to its site. The equation's product has no such bridge, and the way on to it wasn't calculated.", "By the path's end, Si24–H299 formed, and Ge296–H299 parted too. The equation doesn't show that, and the energies include it."]}, "run_times": ["relaxations with the learned potential PET-MAD and D3(BJ) (294 atoms): 71 s on 8 vCPUs (AMD EPYC).", "r²SCAN+rVV10 relaxation in our DFT code, with the learned potential PET-MAD choosing the steps, 5 runs (294 atoms): 147 to 1,146 s each on 16 vCPUs (AMD EPYC, Intel Xeon).", "a run of our DFT code that needed more memory, 8 runs (294 to 302 atoms): 165 to 494 s each on 16 vCPUs (AMD EPYC, Intel Xeon).", "r²SCAN+rVV10 single point in our DFT code, with a search for lower electronic states, 13 runs (294 to 302 atoms): 216 to 699 s each on 32 vCPUs (AMD EPYC, Intel Xeon).", "search for the step's paths with the learned potential PET-MAD and D3(BJ) (302 atoms): 10,006 s on 16 vCPUs (Intel Xeon).", "r²SCAN+rVV10 relaxation of a molecule in our DFT code, with the learned potential PET-MAD choosing the steps (8 atoms): 21 s on 8 vCPUs (AMD EPYC).", "r²SCAN+rVV10 single point of a molecule in our DFT code, with a search for lower electronic states (8 atoms): 20 s on 8 vCPUs (AMD EPYC).", "r²SCAN+rVV10 search for saddles and their ends in our DFT code, with the learned potential PET-MAD choosing the steps (302 atoms): 3,247 s on 32 vCPUs (AMD EPYC).", "r²SCAN+rVV10 relaxation in our DFT code, with the learned potential PET-MAD choosing the steps, 5 runs (302 atoms): 250 to 1,191 s each on 32 vCPUs (AMD EPYC, Intel Xeon).", "rev-vdW-DF2 single point of a molecule in our DFT code, with a search for lower electronic states (8 atoms): 14 s on 8 vCPUs (AMD EPYC).", "RPBE single point of a molecule in our DFT code, with a search for lower electronic states (8 atoms): 6 s on 8 vCPUs (AMD EPYC).", "HSE06-D3(BJ) single point of a molecule in our DFT code, with a search for lower electronic states (8 atoms): 18 s on 8 vCPUs (AMD EPYC).", "rev-vdW-DF2 single point in our DFT code, with a search for lower electronic states, 2 runs (294 to 302 atoms): 179 to 193 s each on 32 vCPUs (AMD EPYC, Intel Xeon).", "RPBE single point in our DFT code, with a search for lower electronic states, 2 runs (294 to 302 atoms): 296 to 321 s each on 16 vCPUs (AMD EPYC).", "HSE06-D3(BJ) single point in our DFT code, with a search for lower electronic states, 2 runs (294 to 302 atoms): 46 to 47 s each on one H200.", "rev-vdW-DF2 single points on 3 structures in our DFT code, with a search for lower electronic states (302 atoms): 517 s on 32 vCPUs (AMD EPYC).", "RPBE single points on 3 structures in our DFT code, with a search for lower electronic states (302 atoms): 684 s on 16 vCPUs (AMD EPYC).", "HSE06-D3(BJ) single points on 3 structures in our DFT code, with a search for lower electronic states (302 atoms): 136 s on one H200.", "r²SCAN+rVV10 force constants by finite differences in our DFT code, 4 runs (294 to 302 atoms): 3,253 to 4,461 s each on 16 vCPUs (AMD EPYC).", "r²SCAN+rVV10 force constants by finite differences in our DFT code (8 atoms): 106 s on 8 vCPUs (AMD EPYC).", "search for the lowest product with the learned potential PET-MAD and D3(BJ) (302 atoms): 778 s on 16 vCPUs (Intel Xeon).", "ωB97M-V single point in our DFT code, with a search for lower electronic states (302 atoms): 226 s on one H200."]}